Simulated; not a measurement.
{"formula": "Ca2SnTe3", "space_group": "Immm", "property": "Seebeck coefficient against doping and temperature", "of": {"carriers": "holes"}, "method": {"name": "Boltzmann equation at a constant relaxation time, on r²SCAN's bands with spin–orbit coupling and without rVV10", "program": "The DFT code and BoltzTraP2 26.3.1", "known_error": "In our only tests with gaps over 1 eV in r²SCAN, on three oxides and TiCoSb, whose gaps reach 2.2 eV, it fell short of all 14 measured coefficients, typically by a third."}, "notes": ["BoltzTraP2 interpolated the bands from 610 k-points that symmetry leaves distinct, and misses further points near the edges by about 1 meV.", "Each mass is that of one parabolic band with as many holes and the same conductivity or Seebeck coefficient.", "While one sign of carrier conducts, the coefficient depends on how the relaxation time changes with energy, and not on its length. The second set of values has scattering in proportion to the density of states, which in doped crystals missed measurements by more, nearly always falling short, and sometimes had the wrong sign.", "The highest power factor is sought among the dopings of 10¹⁷ to 10²¹ per cm³ that give the coefficient the carriers' own sign, and leave the Fermi level within 0.5 eV of the gap.", "Doping only moves the Fermi level in the static crystal's bands, which is crude at 10²¹ per cm³. Phonon drag and polarons are left out, and whether the crystal can be so doped or so heated isn't calculated.", "The remaining notes are on the crystal's structure and ground state.", "The gap in r²SCAN+rVV10 is typically 20 to 30% too narrow, by our tests."], "caution": "Some of these results are doubtful; see the notes after them.", "values": {"net_doping_per_cm3": [1e+18, 1e+19, 1e+20, 1e+21], "seebeck_coefficient_microvolt_per_K": {"300 K": [581, 385, 208, 38], "600 K": [666, 468, 272, 68], "900 K": [677, 496, 297, 92]}, "seebeck_coefficient_with_scattering_by_density_of_states_microvolt_per_K": {"300 K": [502, 307, 139, 53], "600 K": [629, 432, 245, 68], "900 K": [644, 476, 281, 79]}, "seebeck_coefficient_by_axis_microvolt_per_K": {"a": {"300 K": [570, 372, 181, 39], "600 K": [651, 453, 258, 112], "900 K": [709, 523, 328, 174]}, "b": {"300 K": [587, 391, 214, 38], "600 K": [670, 471, 274, 67], "900 K": [677, 495, 296, 87]}, "c": {"300 K": [507, 310, 123, 30], "600 K": [599, 401, 210, 104], "900 K": [677, 483, 293, 172]}}, "conductivity_over_relaxation_time_1e18_per_ohm_m_s": {"300 K": [0.088, 0.88, 8.7, 84], "600 K": [0.086, 0.85, 8.5, 76], "900 K": [0.08, 0.79, 7.8, 68]}, "conductivity_over_relaxation_time_by_axis_1e18_per_ohm_m_s": {"a": {"300 K": [0.0072, 0.072, 0.72, 4.1], "600 K": [0.006, 0.059, 0.57, 4.6], "900 K": [0.0056, 0.056, 0.55, 5.5]}, "b": {"300 K": [0.24, 2.4, 24, 240], "600 K": [0.24, 2.4, 24, 220], "900 K": [0.23, 2.2, 22, 190]}, "c": {"300 K": [0.02, 0.19, 1.5, 4.2], "600 K": [0.01, 0.1, 0.88, 4.8], "900 K": [0.0077, 0.076, 0.72, 5.9]}}, "undoped_seebeck_coefficient_microvolt_per_K": {"600 K": -404, "900 K": -284}, "undoped_seebeck_coefficient_with_scattering_by_density_of_states_microvolt_per_K": {"600 K": -708, "900 K": -484}, "undoped_seebeck_coefficient_by_axis_microvolt_per_K": {"a": {"600 K": -336, "900 K": -99}, "b": {"600 K": -424, "900 K": -298}, "c": {"600 K": 649, "900 K": 400}}, "undoped_conductivity_over_relaxation_time_1e18_per_ohm_m_s": {"600 K": 0.00015, "900 K": 0.016}, "undoped_conductivity_over_relaxation_time_by_axis_1e18_per_ohm_m_s": {"a": {"600 K": 9.7e-06, "900 K": 0.00092}, "b": {"600 K": 0.00044, "900 K": 0.047}, "c": {"600 K": 7.7e-06, "900 K": 0.00072}}, "undoped_carriers_of_each_sign_per_cm3": {"600 K": 580000000000000.0, "900 K": 6.7e+16}, "fermi_level_below_the_valence_band_top_eV": {"300 K": [-0.11, -0.04, 0.03, 0.17], "600 K": [-0.27, -0.15, -0.02, 0.17], "900 K": [-0.45, -0.28, -0.09, 0.16]}, "conductivity_mass_in_electron_masses": {"300 K": [0.32, 0.32, 0.32, 0.33], "600 K": [0.33, 0.33, 0.33, 0.37], "900 K": [0.36, 0.36, 0.36, 0.42]}, "seebeck_mass_in_electron_masses": {"300 K": [2.0, 2.0, 2.2, 1.3], "600 K": [1.9, 1.9, 1.9, 1.2], "900 K": [1.6, 1.6, 1.5, 1.1]}, "highest_power_factor_over_relaxation_time_1e10_W_per_m_K2_s": {"300 K": 50, "600 K": 80, "900 K": 93}, "doping_at_that_power_factor_per_cm3": {"300 K": 3e+20, "600 K": 3e+20, "900 K": 4e+20}, "seebeck_coefficient_at_that_power_factor_microvolt_per_K": {"300 K": 133, "600 K": 177, "900 K": 186}, "gap_of_these_bands_eV": 1.27}, "structure": {"cell": {"a": 4.493, "b": 6.347, "c": 13.545}, "sites": [["Ca", "4i", 0, 0, 0.3342], ["Sn", "2a", 0, 0, 0], ["Te", "2d", 0.5, 0, 0.5], ["Te", "4j", 0.5, 0, 0.1673]], "relaxed_in": "r²SCAN+rVV10", "starting_structure": "a calculated one from the Alexandria database"}, "ground_state": {"method": "r²SCAN+rVV10", "program": "dft", "energy_above_hull_meV_per_atom": 27, "magnetic_order": "none"}, "notes_on_the_results": {"notes": ["The undoped crystal's own electrons and holes change the coefficient by 10 μV/K or more up to 10¹⁸ per cm³ at 900 K, and the second set's often at heavier doping and lower temperature too. Those values hang on the gap, and on giving electrons and holes the same relaxation time. r²SCAN usually makes a gap too narrow. HSE06 gives these bands a gap of 1.51 eV.", "The bands have a gap of 1.27 eV, against a gap of 1.33 eV without spin–orbit coupling.", "Within 0.3 eV of their top, the valence bands have maxima at the zone-boundary point k = (0, 0.5, 0.5) (2 valleys) and at the zone-boundary point k = (0.5, 0.5, 0.5) (one valley, 0.08 eV lower). Here k is in the reciprocal axes of the conventional cell. Valleys with a barrier of under 15 meV between them count as one.", "The undoped values hang on the gap, and the coefficient above all on the assumption that electrons and holes have the same relaxation time. At 600 and 900 K they hold only for a perfect crystal, since a real one's defects can outnumber so few carriers. At 600 K the coefficient can be tens of μV/K off, since the sums count no state over 18 kT from the Fermi level. At 300 K the gap is too wide for the sums to give them.", "The values without an axis are for grains of all orientations side by side. It can conduct under 5% as well along a and along c as it does at best, so the coefficient there is of little use, and a few carriers of the other sign can set it."]}, "run_times": {"this_property": ["r²SCAN single point, 2 runs (6 atoms): 6 s (48 k-points) and 12 s (192 k-points) on 4 vCPUs (AMD EPYC).", "r²SCAN single point with band energies, 4 runs (6 atoms, 48 k-points): from 9 s (bands at 55 k-points) to 14 s (bands at 78 k-points) on 4 vCPUs (AMD EPYC), summing to 42 s.", "r²SCAN+SOC single point with band energies, 4 runs (6 atoms, 48 k-points): from 21 s (bands at 42 k-points) to 61 s (bands at 266 k-points) on 16 vCPUs (Intel Xeon), summing to 2.9 min.", "BoltzTraP2, band interpolation and Boltzmann transport (6 atoms, 7 bands, 610 irreducible k-points): 15 s on 4 vCPUs (Intel Xeon).", "BoltzTraP2, band interpolation and search for valleys (6 atoms, 7 bands, 610 irreducible k-points): 12 s on 4 vCPUs (Intel Xeon).", "Together these used 53 vCPU-minutes."]}}